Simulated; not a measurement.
{"material": "amorphous SiO₂/largely crystalline HfO₂ with an oxide layer of P, at 10.9×10¹⁴ cations/cm²", "family": "thinner and thicker dipole layers between amorphous silica and largely crystalline hafnia", "design": {"dopant": "P", "codopant": null, "share": 50, "cations": 12}, "added_cations_1e14_per_cm2": {"P": 10.88}, "method": "Learned potentials made this structure. NEP89 quenched the two films, and PET-MAD relaxed them, and then, with every mass set to 25 u, melted the middle of the stack at 5000 K, held it at 3200 K for 4.5 ps, cooled it to 1400 K in 9 ps and then to 100 K, and relaxed it. r²SCAN at 500 eV (PAW, Γ point, dipole correction) then relaxed it for up to 12 steps, towards 0.12 eV/Å. Atoms tagged 0 stayed where the potentials put them, and those tagged 2 moved as one body. The undoped stacks' and crystalline oxides' values were calculated beforehand in the DFT code, with the same PAW files. A threshold shift is the vacuum step of a blank, which is the same stack with a layer of HfO₂, less this stack's. In trials with P alone, at eight cations a cell, no chain of bonds joined the silica to the hafnia in 3 of 16 cells. The shift of such a cell is that of two separate faces with the oxide between them, and not of a bonded gate stack. The blank's layer has as many cations as this one. What HSE06 adds to the blank is taken from a blank with eight. No cell was tested for whether bonds still join the silica to the hafnia.", "check_against_measurements": "At this dose the method failed its check. With La, Al and Y, mean shifts from the blank were 0.37 V off, where predicting no shift gives 0.29, though the three came out in the measured order. From the stack with no layer, which wasn't the check's zero, they were 0.20 V off. The measured values were interpolated or scaled from other doses, and the other elements and quantities are unchecked at this one. No measured shift was compared for P.", "limits": "There is no silicon channel, gate metal or fixed charge, and the layer was put at the interface by hand. The potentials have no explicit long-range electrostatics. PET-MAD's energies favour large dipoles more than r²SCAN's do, so it probably exaggerates differences between layers. The slab's free faces can set its gap. The melt's height is fixed by an assumed volume for each oxide, which the added thickness mostly repeats.", "note": "This is one small glass. Its step scatters from glass to glass by 0.6 to 1.2 V, depending on the layer, so only the mean of many is a prediction. A state's shares are as the DFT code divides it among the atoms, and another division would give other shares.", "zero_of_the_shifts": "The blank only adds HfO₂ to HfO₂, which should shift nothing, yet its vacuum step lies 0.41 ± 0.05 V from that of the stack with no layer, for an unknown cause. So the zero of these shifts is unsure by about that much, and those from the blank were mostly more negative than the measured ones.", "threshold_shift_of_all_cells_V": {"mean": -1.039, "standard_error": 0.156, "cells": 119, "mean_from_the_stack_with_no_layer": -0.634}, "r2SCAN": {"vacuum_step_hafnia_less_silica_eV": -0.841, "slab_gap_eV": 3.876, "highest_filled_state_shares": {"Si": 0.0, "O": 0.92, "Hf": 0.01, "P": 0.07}, "lowest_empty_state_shares": {"Si": 0.0, "O": 0.4, "Hf": 0.6, "P": 0.0}, "threshold_shift_V": -1.152, "largest_force_left_eV_per_angstrom": 1.536, "dopants": {"P": {"effective_coordination_number": 3.83, "oxygen_bond_angstrom": 1.535, "share_of_its_oxygens_on_Si": 0.14, "share_of_its_oxygens_on_Hf": 0.6}}, "Si_O_Si_bridges": 45, "oxygens_on_one_Si": 6, "O_O_bonds": 0}, "structure_from_the_learned_potentials": {"cell_angstrom": [10.5, 10.5, 32.0], "elements": "Si Si Si O O Si O Si O O O O O Si O Si O Si O O O Si O O Si O O O O O Si Si Si O Si Si O Si O O O O Si O Si O O O O O Si Si O O O Si Si O O O Si O O Si O O O O O O O O O O Hf O Hf Hf Hf O O Hf O O O O O O Hf Hf O Hf Hf O O Hf Hf O O Hf Hf Hf O O O Hf O Hf O Hf Hf O O O O O Hf O O Hf O O O O O O O O O O Hf O O O O O Hf O O Hf O O O Hf O O P O O O O O O P O O P O O P P O O O O O P O O P O O P O O O P O O O O O O P P P", "tags": "011111111000010101011101111100100011001111100111110000000001000010010111211122221121122112212122121221212111221211121122111121211211222121222221111111111111111111111111111111111111111111", "positions_angstrom": [[6.223, 4.49, 6.392], [6.311, 4.318, 9.478], [8.533, 2.523, 10.31], [4.537, 2.862, 12.11], [8.97, 7.362, 12.857], [1.512, 5.536, 10.479], [1.062, 4.935, 9.06], [10.449, 7.105, 12.29], [0.262, 5.734, 11.502], [4.187, 0.811, 5.741], [7.568, 8.087, 5.843], [6.368, 3.982, 7.92], [7.666, 4.291, 5.644], [4.874, 6.972, 12.205], [9.73, 7.758, 7.324], [4.169, 1.34, 11.792], [4.166, 2.169, 7.936], [6.724, 0.252, 12.312], [9.373, 4.705, 7.578], [8.96, 1.815, 11.728], [2.683, 1.183, 12.342], [1.836, 10.339, 12.304], [4.89, 8.663, 6.196], [1.104, 7.298, 13.435], [7.608, 8.033, 12.382], [6.977, 5.759, 9.722], [7.522, 8.04, 10.754], [7.016, 0.268, 10.71], [3.679, 10.112, 8.035], [10.27, 10.38, 7.052], [7.508, 0.19, 9.13], [9.988, 9.17, 8.066], [6.169, 7.696, 6.652], [6.127, 0.39, 8.217], [6.463, 7.281, 9.785], [4.129, 4.267, 11.427], [9.416, 6.224, 5.295], [9.2, 7.764, 5.789], [9.729, 3.508, 9.976], [2.568, 4.562, 11.209], [3.504, 7.638, 12.759], [0.094, 8.263, 11.119], [1.392, 8.454, 10.146], [8.571, 9.499, 8.743], [10.389, 3.931, 8.591], [5.052, 7.373, 10.616], [8.447, 1.511, 9.058], [7.116, 3.268, 10.433], [2.134, 7.016, 10.105], [7.592, 9.567, 12.933], [9.216, 4.729, 5.948], [3.746, 9.859, 6.415], [6.428, 7.874, 8.276], [5.076, 3.48, 5.786], [2.205, 9.547, 5.874], [0.645, 10.102, 5.718], [0.906, 2.618, 6.049], [0.977, 9.071, 8.686], [0.717, 1.18, 5.247], [4.78, 4.308, 9.946], [3.995, 2.358, 6.315], [5.842, 6.102, 6.354], [2.51, 2.918, 5.923], [4.596, 0.791, 8.698], [4.318, 1.023, 10.229], [0.59, 2.769, 7.669], [10.373, 3.712, 5.372], [2.242, 9.585, 10.938], [10.183, 8.895, 5.023], [6.237, 7.402, 12.971], [5.124, 0.229, 12.496], [4.786, 5.38, 12.377], [9.734, 4.648, 25.154], [6.083, 0.452, 21.412], [8.871, 5.238, 18.376], [4.64, 3.354, 22.962], [0.985, 0.513, 25.447], [6.234, 8.421, 26.544], [2.73, 3.174, 26.547], [6.234, 9.895, 25.155], [8.22, 8.223, 23.179], [9.467, 1.698, 22.766], [6.233, 1.922, 24.962], [3.197, 1.68, 20.907], [4.694, 8.964, 22.65], [4.482, 1.878, 26.919], [0.984, 1.883, 26.92], [4.278, 0.848, 23.199], [6.268, 2.152, 22.722], [9.733, 3.176, 26.547], [2.735, 9.898, 25.161], [10.153, 7.886, 23.022], [6.23, 3.173, 26.546], [4.34, 6.086, 23.316], [0.984, 7.131, 26.92], [9.737, 8.425, 26.548], [4.178, 10.387, 21.121], [2.734, 1.925, 24.961], [9.61, 3.26, 18.784], [4.483, 0.511, 25.446], [4.481, 5.759, 25.44], [6.557, 0.433, 17.546], [6.237, 7.171, 24.957], [6.324, 7.277, 21.454], [7.979, 1.878, 26.918], [2.737, 2.781, 19.0], [10.26, 9.895, 21.602], [2.723, 2.168, 22.883], [7.984, 7.128, 26.913], [0.983, 5.764, 25.444], [6.804, 9.13, 22.293], [0.98, 4.325, 26.973], [2.235, 4.1, 22.596], [0.952, 1.241, 23.288], [9.442, 4.858, 20.528], [4.482, 4.319, 26.968], [1.024, 5.227, 21.4], [0.332, 7.618, 20.996], [9.74, 1.927, 24.963], [2.734, 8.423, 26.546], [4.525, 8.466, 20.137], [4.697, 3.396, 18.764], [8.633, 2.178, 20.82], [8.018, 3.031, 23.131], [7.982, 4.32, 26.969], [2.613, 6.513, 21.555], [9.736, 9.898, 25.16], [7.925, 0.448, 23.236], [7.624, 9.337, 17.954], [6.233, 4.645, 25.154], [3.097, 7.788, 22.991], [1.68, 3.595, 17.541], [4.485, 7.126, 26.913], [2.732, 7.174, 24.96], [9.744, 7.177, 24.96], [2.47, 4.38, 20.152], [7.982, 5.76, 25.442], [1.346, 8.664, 23.473], [2.73, 4.647, 25.158], [7.983, 0.509, 25.447], [4.486, 9.568, 26.971], [7.982, 9.57, 26.972], [0.986, 9.573, 26.977], [4.016, 4.881, 21.764], [7.986, 3.2, 14.862], [7.463, 0.95, 15.793], [3.801, 0.21, 17.6], [2.915, 7.727, 15.26], [8.809, 7.264, 18.8], [0.169, 5.528, 17.555], [3.371, 1.608, 17.273], [6.4, 7.434, 18.951], [0.299, 3.045, 21.243], [0.98, 4.576, 16.6], [2.237, 9.38, 21.089], [7.01, 1.527, 13.366], [9.008, 4.426, 15.303], [7.027, 4.453, 18.924], [7.807, 9.038, 20.389], [6.111, 3.303, 19.325], [7.737, 8.291, 19.084], [0.445, 5.99, 23.17], [0.463, 2.839, 12.993], [2.539, 9.792, 17.759], [9.295, 5.225, 14.132], [4.882, 10.221, 16.614], [1.052, 10.444, 18.164], [0.556, 9.317, 19.209], [4.802, 5.897, 20.095], [2.452, 7.96, 13.914], [6.744, 2.006, 18.692], [1.753, 5.164, 15.525], [5.427, 7.255, 20.221], [8.202, 5.012, 16.475], [1.377, 1.156, 19.018], [4.655, 0.232, 18.921], [9.572, 3.259, 20.302], [5.987, 3.255, 20.858], [0.266, 0.318, 12.351], [0.146, 10.494, 17.032], [2.152, 9.494, 13.633], [10.219, 3.66, 15.969], [9.343, 1.201, 14.118], [7.941, 1.703, 14.575], [0.755, 9.112, 20.762], [10.133, 1.68, 12.769]]}, "structure_after_r2SCAN": {"cell_angstrom": [10.5, 10.5, 32.0], "elements": "Si Si Si O O Si O Si O O O O O Si O Si O Si O O O Si O O Si O O O O O Si Si Si O Si Si O Si O O O O Si O Si O O O O O Si Si O O O Si Si O O O Si O O Si O O O O O O O O O O Hf O Hf Hf Hf O O Hf O O O O O O Hf Hf O Hf Hf O O Hf Hf O O Hf Hf Hf O O O Hf O Hf O Hf Hf O O O O O Hf O O Hf O O O O O O O O O O Hf O O O O O Hf O O Hf O O O Hf O O P O O O O O O P O O P O O P P O O O O O P O O P O O P O O O P O O O O O O P P P", "tags": "011111111000010101011101111100100011001111100111110000000001000010010111211122221121122112212122121221212111221211121122111121211211222121222221111111111111111111111111111111111111111111", "positions_angstrom": [[6.223, 4.49, 6.392], [6.311, 4.305, 9.48], [8.521, 2.512, 10.272], [4.548, 2.86, 12.093], [8.971, 7.281, 12.888], [1.518, 5.533, 10.485], [1.07, 4.92, 9.07], [10.442, 7.12, 12.252], [0.255, 5.73, 11.491], [4.187, 0.811, 5.741], [7.568, 8.087, 5.843], [6.368, 3.982, 7.92], [7.666, 4.291, 5.644], [4.895, 6.97, 12.191], [9.73, 7.758, 7.324], [4.18, 1.334, 11.793], [4.166, 2.169, 7.936], [6.726, 0.223, 12.245], [9.373, 4.705, 7.578], [8.984, 1.685, 11.606], [2.704, 1.184, 12.365], [1.85, 10.342, 12.354], [4.89, 8.663, 6.196], [1.09, 7.333, 13.397], [7.628, 8.001, 12.382], [6.996, 5.738, 9.707], [7.57, 7.988, 10.754], [6.989, 0.239, 10.654], [3.679, 10.112, 8.035], [10.27, 10.38, 7.052], [7.512, 0.199, 9.096], [9.988, 9.17, 8.066], [6.169, 7.696, 6.652], [6.127, 0.39, 8.217], [6.494, 7.262, 9.779], [4.146, 4.27, 11.43], [9.416, 6.224, 5.295], [9.2, 7.764, 5.789], [9.694, 3.525, 9.959], [2.589, 4.589, 11.222], [3.492, 7.606, 12.684], [0.033, 8.267, 11.075], [1.375, 8.464, 10.151], [8.571, 9.499, 8.743], [10.389, 3.931, 8.591], [5.083, 7.369, 10.606], [8.433, 1.524, 8.998], [7.096, 3.23, 10.419], [2.113, 7.024, 10.111], [7.632, 9.559, 12.865], [9.216, 4.729, 5.948], [3.746, 9.859, 6.415], [6.428, 7.874, 8.276], [5.076, 3.48, 5.786], [2.205, 9.547, 5.874], [0.645, 10.102, 5.718], [0.906, 2.618, 6.049], [0.977, 9.071, 8.686], [0.717, 1.18, 5.247], [4.78, 4.323, 9.942], [3.995, 2.358, 6.315], [5.842, 6.102, 6.354], [2.51, 2.918, 5.923], [4.596, 0.791, 8.698], [4.292, 1.023, 10.224], [0.59, 2.769, 7.669], [10.373, 3.712, 5.372], [2.209, 9.58, 10.972], [10.183, 8.895, 5.023], [6.237, 7.426, 12.975], [5.131, 0.196, 12.467], [4.818, 5.382, 12.367], [9.375, 4.303, 24.614], [5.764, 0.109, 20.938], [8.543, 5.045, 17.882], [4.325, 3.078, 22.404], [0.626, 0.168, 24.907], [5.875, 8.076, 26.004], [2.371, 2.83, 26.006], [5.875, 9.55, 24.615], [7.879, 7.781, 22.643], [9.117, 1.151, 22.146], [5.874, 1.578, 24.421], [2.933, 1.401, 20.354], [4.282, 8.674, 22.18], [4.123, 1.533, 26.379], [0.625, 1.538, 26.379], [3.948, 0.567, 22.677], [5.896, 1.823, 22.182], [9.375, 2.832, 26.006], [2.376, 9.553, 24.621], [9.798, 7.43, 22.463], [5.872, 2.829, 26.006], [3.965, 5.832, 22.788], [0.625, 6.786, 26.38], [9.378, 8.081, 26.008], [3.851, 10.082, 20.613], [2.375, 1.58, 24.421], [9.171, 3.01, 17.994], [4.124, 0.166, 24.906], [4.122, 5.415, 24.9], [6.334, 0.107, 17.161], [5.878, 6.827, 24.417], [5.947, 7.012, 20.979], [7.621, 1.534, 26.378], [2.43, 2.521, 18.535], [9.904, 9.946, 20.923], [2.409, 1.89, 22.338], [7.626, 6.784, 26.373], [0.624, 5.42, 24.904], [6.424, 8.794, 21.949], [0.621, 3.98, 26.433], [1.941, 3.808, 22.014], [0.602, 1.042, 22.687], [9.284, 4.466, 19.928], [4.123, 3.975, 26.427], [0.841, 4.875, 20.732], [-0.076, 7.568, 20.451], [9.381, 1.583, 24.423], [2.376, 8.079, 26.006], [4.12, 8.17, 19.664], [4.436, 3.054, 18.229], [8.747, 1.839, 20.202], [7.696, 2.553, 22.439], [7.623, 3.976, 26.429], [2.279, 6.266, 20.977], [9.377, 9.553, 24.62], [7.591, -0.002, 22.752], [7.534, 9.124, 17.62], [5.874, 4.3, 24.614], [2.701, 7.482, 22.464], [1.412, 3.412, 17.079], [4.126, 6.782, 26.373], [2.374, 6.83, 24.419], [9.385, 6.832, 24.42], [2.504, 4.225, 19.61], [7.624, 5.415, 24.902], [0.904, 8.361, 22.926], [2.372, 4.303, 24.618], [7.624, 0.165, 24.906], [4.127, 9.223, 26.431], [7.623, 9.225, 26.432], [0.627, 9.229, 26.436], [3.784, 4.63, 21.195], [7.748, 2.866, 15.261], [7.393, 0.472, 15.45], [3.602, -0.067, 17.114], [2.981, 7.604, 15.201], [8.494, 6.979, 18.524], [-0.051, 5.38, 17.28], [3.158, 1.332, 16.835], [6.092, 7.336, 18.486], [0.54, 2.801, 19.932], [0.768, 4.537, 16.249], [1.853, 9.259, 20.591], [7.031, 1.559, 13.213], [8.645, 4.222, 14.887], [6.71, 4.211, 18.308], [7.502, 8.783, 20.064], [5.848, 3.027, 18.768], [7.479, 8.075, 18.745], [0.095, 5.6, 22.518], [0.499, 2.819, 12.731], [2.362, 9.5, 17.303], [8.483, 4.434, 13.471], [4.686, 9.982, 16.109], [0.841, 10.15, 17.544], [0.258, 9.117, 18.622], [4.572, 5.641, 19.52], [2.485, 7.925, 13.881], [6.553, 1.743, 18.177], [1.606, 5.201, 15.264], [5.101, 7.023, 19.714], [8.085, 5.193, 15.903], [1.071, 0.904, 18.353], [4.485, -0.098, 18.429], [9.536, 2.925, 19.486], [5.791, 2.978, 20.303], [0.267, 0.27, 12.439], [0.054, 10.115, 16.324], [2.233, 9.484, 13.678], [10.044, 3.739, 15.429], [9.336, 1.349, 14.054], [7.864, 1.546, 14.509], [0.381, 9.024, 20.209], [10.133, 1.677, 12.686]]}, "run_times": ["melt and quench of 2 cells with the learned potential PET-MAD, 64 runs (186 atoms): 3,452 to 8,199 s each on 4 vCPUs (AMD EPYC, Intel Xeon).", "r²SCAN relaxation, 126 runs (186 atoms): 158 to 898 s each on 16 vCPUs (AMD EPYC, Intel Xeon).", "HSE06 single point, 4 runs (186 atoms): 742 to 1,096 s each on 16 vCPUs (AMD EPYC)."]}